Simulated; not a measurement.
{"formula": "BaCu(CO3)F2", "space_group": "Pbcm", "property": "band gap and magnetic moments under pressure", "method": {"name": "r²SCAN, from cells of slightly less and more volume with the shape and atoms relaxed, at 0 K", "program": "dft", "known_error": "In our tests of r²SCAN on nine mostly stiff crystals without moments, the gap's dE/d ln V was on average 1.0 eV from the measured one and its dE/dP 7 meV per GPa, though a soft crystal's error per GPa can be many times that, and those tests say nothing of a magnet's slopes."}, "notes": ["The remaining notes are on the crystal's structure and ground state.", "r²SCAN can choose the wrong magnetic order, or give one to a crystal that really has none."], "caution": "Some of these results are doubtful; see the notes after them.", "structure": {"cell": {"a": 4.91, "b": 8.521, "c": 9.537}, "sites": [["Ba", "4c", 0.2262, 0.25, 0], ["Cu", "4d", 0.256, 0.5868, 0.25], ["C", "4d", 0.2908, 0.9165, 0.25], ["O", "4d", 0.1185, 0.803, 0.25], ["O", "4d", 0.2105, 0.0577, 0.25], ["O", "4d", 0.4509, 0.3847, 0.25], ["F", "8e", 0.2605, 0.5854, 0.0495]], "relaxed_in": "r²SCAN", "starting_structure": "a measured one from the Crystallography Open Database"}, "values": {"gap_slope_with_pressure_meV_per_GPa": -9.8, "gap_slope_with_log_volume_eV": 0.67, "least_direct_gap_slope_with_log_volume_eV": 0.63, "log_moment_slope_with_log_volume": 0.02, "hydrostatic_bulk_modulus_GPa": 68.8}, "ground_state": {"method": "r²SCAN", "program": "dft", "energy_above_hull_meV_per_atom": 0, "band_gap_eV": 1.23, "magnetic_order": "ferromagnetic", "kind_of_order_is_decided_in_this_method": false}, "notes_on_the_results": {"notes": ["With 2% less and more volume (steps of 0.02 in ln V), and the shape and atoms relaxed, in the same magnetic order, the pressure changes by +1.46 and −1.30 GPa, which is a bulk modulus of 68.8 GPa. Each 1% of volume changes a by 0.28%, b by 0.21% and c by 0.51%.", "The r²SCAN gap changes by −13 meV when squeezed and by +14 meV when stretched, so dE/d ln V is 0.67 eV and dE/dP is −9.8 meV per GPa.", "The least direct gap changes by −12 meV when squeezed and by +13 meV when stretched, so its dE/d ln V is 0.63 eV and its dE/dP is −9.1 meV per GPa.", "The integral of the spin density's size, which is 0.14 μB per atom, changes by −0.04% when squeezed and by +0.04% when stretched, so d ln m/d ln V is 0.02. The net moment doesn't change.", "A slope of under 1 eV in the volume is within the method's error, so even its sign is unsure.", "The remaining notes are on the crystal's structure and ground state.", "The magnetic order is undecided, since the lowest states are too close to rank with confidence.", "Without a U, the gap in r²SCAN of a compound with moments on an open d shell can be several times too narrow."]}, "run_times": {"this_property": ["r²SCAN relaxation in a fixed cell, 6 runs (32 atoms, 108 k-points, spin-polarised): from 36 s (2 steps) to 2.0 min (5 steps) on 16 vCPUs (AMD EPYC), summing to 6.8 min.", "r²SCAN single point with band energies, 3 runs (32 atoms, 108 k-points, bands at 53 k-points, spin-polarised): 42 to 43 s each on 16 vCPUs (AMD EPYC), summing to 2.1 min.", "Together these used 2.4 vCPU-hours."]}}